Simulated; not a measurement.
{"formula": "Mn2Pt5Ge", "space_group": "Pbam", "property": "relaxed structure and formation energy", "method": {"name": "r²SCAN", "program": "our DFT code", "known_error": "On magnetic metals in our tests, it missed measured formation enthalpies by 0.08 eV per atom and volumes by 2% on average. Its competing phases and elements may have used any of our builds. Put on one zero, their energies agreed within 0.13 meV per atom in nine of ten, but about one magnetic run in fifty ended in another state."}, "notes": ["A learned potential took the relaxation's first steps, and DFT finished it. No distortion of lower symmetry was looked for, except any that an order of spins or orbitals brings, so the crystal may be unstable against one.", "The values with spin–orbit coupling rest on a further run, with no atom moved and the spins started along c. All the others leave it out. In our tests on six compounds, our DFT code and VASP differed by 0.01 eV per atom on average in the coupling's effect on the formation energy.", "The hull is built from a list of measured and predicted phases of these elements, in the same method. Most of those were relaxed by a learned potential and then loosely by DFT, which in a few left the potential's cell as it was.", "In our tests the cohesive energies of 22 transition metals missed by 0.4 eV per atom on average, and a compound carries its elements' errors in proportion.", "The states at the Fermi level are averaged over about 0.1 eV.", "A label such as Pt1 counts that element's sites, in the structure's order.", "The formation energy is relative to antiferromagnetic δ-Mn (lower in r²SCAN than its usual form), fcc Pt and diamond Ge.", "Our list of phases has no other structure of this formula, so none was compared.", "r²SCAN can give a metal moments that are too large, or that the real one lacks, and can choose the wrong order."], "values": {"formation_energy_eV_per_atom": -0.58, "energy_above_hull_meV_per_atom": 0, "cohesive_energy_eV_per_atom": 5.42, "band_gap_eV": 0.0, "states_at_fermi_level_per_eV_per_atom": 0.15, "unenhanced_sommerfeld_coefficient_mJ_per_K2_per_mol_of_atoms": 0.35, "density_g_per_cm3": 16.07, "volume_Å3_per_atom": 14.95, "magnetic_order": "antiferromagnetic", "kind_of_order_is_decided_in_this_method": true, "net_moment_μB_per_formula_unit": 0.0, "formation_energy_with_spin_orbit_eV_per_atom": -0.548, "band_gap_with_spin_orbit_eV": 0.0, "states_at_fermi_level_with_spin_orbit_per_eV_per_atom": 0.16, "dimensions_of_bonding": 3, "is_polar": false, "nearest_neighbours_Å": {"Pt–Ge": 2.57, "Mn–Pt": 2.69}, "neighbours": {"Mn": "10 Pt at 2.69 to 2.84 Å and 2 Ge at 3.04 Å [cuboctahedron]", "Pt1": "4 Mn at 2.72 Å, 2 Ge at 2.76 Å and 6 Pt (2 at 2.81 and 4 at 2.85 Å) [cuboctahedron]", "Pt2": "2 Ge at 2.57 Å, 4 Mn at 2.72 to 2.84 Å and 6 Pt (2 at 2.84, 2 at 2.85 and 2 at 2.92 Å)", "Pt3": "1 Ge at 2.63 Å, 4 Mn (2 at 2.69 and 2 at 2.73 Å) and 7 Pt at 2.77 to 2.92 Å [cuboctahedron]", "Ge": "8 Pt (4 at 2.57, 2 at 2.63 and 2 at 2.76 Å) and 4 Mn at 3.04 Å [distorted cuboctahedron]"}, "shortest_distances_of_other_pairs_Å": {"Mn–Mn": 3.64}, "lowest_mixture_of_other_formulas": [{"formula": "Mn3Pt5", "space_group": "Cmmm", "share_of_atoms": 0.5, "formation_energy_eV_per_atom": -0.642, "structure_is_by_analogy": true}, {"formula": "Pt2Ge", "space_group": "I4/mmm", "share_of_atoms": 0.375, "formation_energy_eV_per_atom": -0.428, "structure_is_by_analogy": true}, {"formula": "MnPt", "space_group": "P4/mmm", "share_of_atoms": 0.125, "formation_energy_eV_per_atom": -0.76, "structure_is_from": "the Materials Project"}], "energy_above_that_mixture_meV_per_atom": -4}, "structure": {"cell": {"a": 5.523, "b": 10.799, "c": 4.011}, "sites": [["Mn", "4g", 0.1896, 0.1399, 0], ["Pt", "2b", 0, 0, 0.5], ["Pt", "4g", 0.2004, 0.3924, 0], ["Pt", "4h", 0.0533, 0.7417, 0.5], ["Ge", "2d", 0, 0.5, 0.5]], "relaxed_in": "r²SCAN", "before_relaxation": {"source": "a calculated one from the Alexandria database", "space_group": "Pbam", "cell": {"a": 5.565, "b": 10.801, "c": 4.066}, "sites": [["Mn", "4g", 0.1889, 0.1396, 0], ["Pt", "2b", 0, 0, 0.5], ["Pt", "4g", 0.2019, 0.3921, 0], ["Pt", "4h", 0.0571, 0.7418, 0.5], ["Ge", "2d", 0, 0.5, 0.5]]}}, "notes_on_the_results": {"notes": ["The relaxed crystal is itself among the listed phases, one from Alexandria.", "It has no gap, as the valence and conduction bands overlap, by at least 0.64 eV.", "With spin–orbit coupling it has no gap, as the valence and conduction bands overlap by at least 0.53 eV. Without it there is none, as they overlap by at least 0.64 eV. The two overlaps come from different k-points, so a change in them needn't all be the coupling's."]}, "run_times": {"relaxation_and_ground_state": ["The learned potential PET-OMat, first guess at the structure, which DFT may not use (16 atoms): 9 s on 4 vCPUs (Intel Xeon).", "Our DFT code, r²SCAN single point, 10 runs (spin-polarised): from 18 s (16 atoms, 40 k-points) to 7.4 min (32 atoms, 96 k-points, light settings) on 4 vCPUs, summing to 18 min.", "Our DFT code, r²SCAN single point, 8 runs (spin-polarised): from 17 s (16 atoms, 192 k-points, light settings) to 66 s (32 atoms, 200 k-points) on 16 vCPUs, summing to 5.7 min.", "Our DFT code, r²SCAN relaxation, 2 runs (spin-polarised, 5 steps): 25 s (16 atoms, 180 k-points) and 66 s (32 atoms, 90 k-points) on 16 vCPUs (AMD EPYC).", "Our DFT code, r²SCAN relaxation (16 atoms, 378 k-points, spin-polarised, 5 steps): 6 s on one H100 GPU.", "Our DFT code, r²SCAN single point with band energies, 2 runs (32 atoms, 200 k-points, spin-polarised): 98 s (bands at 36 k-points) and 3.2 min (bands at 118 k-points) on 16 vCPUs.", "Our DFT code, r²SCAN single point with band energies (32 atoms, 200 k-points, bands at 30 k-points, spin-polarised): 5 s on one H100 GPU.", "Our DFT code, r²SCAN single point with density of states (32 atoms, 54 k-points, 432-point k-mesh for the density of states, spin-polarised): 60 s on 16 vCPUs (AMD EPYC).", "Our DFT code, r²SCAN+SOC single point with density of states (32 atoms, 54 k-points, 432-point k-mesh for the density of states): 31 min on 16 vCPUs (AMD EPYC).", "Our DFT code, r²SCAN+SOC single point with band energies (32 atoms, 54 k-points, bands at 16 k-points): 36 s on one H100 GPU.", "Together these used 13 vCPU-hours and 46 s of an H100."]}}